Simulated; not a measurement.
{"formula": "Rh2As", "space_group": "Pnma", "property": "phonon-limited electrical resistivity", "method": {"name": "An attempt at harmonic phonons and their coupling to the electrons by linear response in r²SCAN, without spin–orbit coupling", "program": "dft", "known_error": "In our tests, several metals that have been made had an imaginary phonon in PBEsol, and of the 48 that didn't, three had one in r²SCAN."}, "notes": ["The remaining notes are on the crystal's structure and ground state.", "A real form can lie above another if it is made at high pressure or temperature. DFT can also misrank two forms, as r²SCAN puts rutile above anatase, and hcp Co above bcc."], "structure": {"cell": {"a": 5.928, "b": 3.938, "c": 7.374}, "sites": [["Rh", "4c", 0.0328, 0.25, 0.1712], ["Rh", "4c", 0.1444, 0.25, 0.5708], ["As", "4c", 0.2401, 0.25, 0.8847]], "relaxed_in": "r²SCAN", "starting_structure": "a calculated one from the Materials Project"}, "values": {"resistivity_300K_microohm_cm": null}, "ground_state": {"method": "r²SCAN", "program": "dft", "energy_above_hull_meV_per_atom": 109, "magnetic_order": "none"}, "notes_on_the_results": {"notes": ["No value is given. Its phonons are real at the calculated wavevectors but come out imaginary between them, as they do in a crystal that is nearly unstable, or on a mesh that is too coarse. One such is 0.5i meV, which may be a real instability or the interpolation's fault. There were 2 runs, in which the phonons' mesh, the k-points and the Fermi surface's mesh stood for supercells of the following widths. At 12, 35 and 95 Å, some phonons came out imaginary between the calculated wavevectors. At 14, 28 and 111 Å, the same happened. No larger mesh was tried, by our limits on a calculation's memory and time.", "The remaining notes are on the crystal's structure and ground state.", "The crystal lies 109 meV per atom above another structure of this formula, one from the Materials Project in space group Fm-3m."]}, "run_times": {"this_property": ["r²SCAN single point (12 atoms, 48 k-points): 13 s on 4 vCPUs (Intel Xeon).", "r²SCAN single point (12 atoms, 540 k-points): 6 s on 16 vCPUs (AMD EPYC).", "r²SCAN relaxation (12 atoms, 224 k-points, 2 steps): 7 s on 16 vCPUs (Intel Xeon).", "r²SCAN DFPT electron–phonon coupling with its ground state, Boltzmann resistivity and Eliashberg equations, completed despite an imaginary phonon, 2 runs (12 atoms): 41 min (324 k-points, 12-point q-mesh, 6,144-point fine k- and q-mesh) and 71 min (144 k-points, 18-point q-mesh, 9,216-point fine k- and q-mesh) on 60 vCPUs (Intel Xeon).", "Together these used 112 vCPU-hours."]}}